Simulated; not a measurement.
{"material": "amorphous Si₆₈H₂₀N₁₂ at 2.412 g/cm³", "nominal_atomic_percent": {"H": 20.0, "N": 12.0, "Si": 68.0}, "how_its_cells_were_made": "Learned potentials (NEPs) cooled 6 melts of about 116 atoms (starting temperature 2500 to 3000 K) at 5.4 to 26 K/ps, at the stated density. Of several coolings of each, the amorphous one of lowest energy was annealed by the learned potential PET-MAD. The amorphous ones were 6 from NEP89. VASP, in r²SCAN+rVV10 without spin, then relaxed each glass's atoms at 0 K. Springs hindered gas molecules from forming while it was hot. The density is an input. So fast a quench leaves far more dangling bonds than a real film has, and the composition may really crystallise or unmix.", "cell": "Number 6 of 6. One cell's values scatter about the glass's.", "atoms_in_the_cell": {"H": 24, "N": 14, "Si": 80}, "structure": {"method": "A learned potential's quench, last relaxed in r²SCAN+rVV10 by our DFT code.", "cubic_cell_side_angstrom": 11.931, "positions_angstrom": {"H": [[2.1, 9.59, 9.76], [10.65, 0.97, 0.47], [8.45, 8.07, 7.96], [3.66, 8.17, 4.7], [11.14, 3.39, 6.62], [1.07, 3.54, 1.49], [7.64, 6.46, 11.15], [6.37, 6.9, 8.46], [1.96, 5.63, 1.99], [2.53, 2.87, 10.48], [6.5, 5.44, 0.86], [5.31, 6.84, 0.18], [0.89, 11.75, 11.25], [10.22, 0.99, 5.33], [8.81, 11.84, 0.21], [3.04, 7.06, 1.05], [3.25, 1.23, 2.47], [1.6, 9.01, 0.6], [3.62, 5.38, 10.96], [0.35, 4.78, 5.86], [10.64, 11.1, 10.31], [0.78, 2.08, 11.78], [0.01, 10.32, 0.71], [9.88, 10.11, 0.39]], "N": [[5.15, 7.03, 2.97], [0.95, 5.31, 11.5], [8.07, 6.09, 5.41], [0.9, 11.79, 8.9], [10.94, 1.72, 9.88], [10.3, 0.02, 7.78], [10.18, 6.29, 10.85], [11.09, 4.47, 9.44], [1.23, 2.74, 8.56], [10.62, 2.76, 7.26], [0.72, 1.09, 6.48], [3.94, 8.92, 11.4], [3.53, 9.31, 2.43], [10.66, 3.59, 0.06]], "Si": [[7.84, 5.26, 3.9], [6.9, 6.22, 6.69], [6.19, 4.11, 0.27], [1.89, 4.63, 0.88], [8.95, 3.27, 4.53], [4.3, 3.46, 3.12], [4.65, 10.73, 8.76], [6.23, 8.34, 3.54], [11.26, 2.02, 11.57], [10.12, 8.15, 4.19], [7.46, 1.37, 7.25], [0.78, 7.89, 5.55], [8.87, 9.04, 0.58], [8.85, 6.78, 0.03], [2.55, 3.21, 4.59], [11.27, 4.88, 11.1], [11.37, 7.46, 2.3], [7.18, 0.74, 9.53], [4.06, 5.09, 9.55], [3.56, 7.76, 3.25], [10.95, 1.08, 6.6], [7.75, 2.64, 1.28], [8.46, 11.31, 3.75], [2.9, 11.08, 5.04], [7.72, 1.61, 3.39], [3.7, 3.77, 6.5], [2.82, 7.12, 6.7], [11.14, 0.12, 9.3], [5.36, 7.95, 11.13], [10.07, 10.25, 7.3], [6.24, 8.4, 5.98], [7.91, 9.39, 7.29], [6.99, 9.55, 11.31], [5.8, 11.21, 0.52], [5.55, 1.8, 4.17], [3.47, 1.97, 11.2], [4.0, 10.61, 11.05], [11.48, 2.98, 8.84], [5.16, 11.49, 4.5], [9.37, 5.96, 2.12], [4.74, 5.73, 5.98], [4.43, 8.84, 7.42], [7.85, 4.82, 8.35], [1.65, 1.13, 7.96], [2.16, 10.26, 2.97], [2.08, 0.43, 2.01], [5.14, 1.84, 9.6], [11.15, 6.93, 7.35], [9.84, 6.22, 5.46], [9.81, 3.77, 1.55], [11.04, 3.21, 3.45], [7.62, 0.76, 11.86], [1.6, 1.1, 4.98], [2.18, 9.53, 6.62], [4.97, 7.16, 8.99], [10.81, 11.18, 3.54], [4.0, 0.83, 7.79], [5.12, 10.14, 2.58], [8.81, 3.2, 6.88], [1.32, 6.78, 10.53], [9.92, 5.76, 9.05], [5.44, 5.46, 3.73], [6.94, 10.4, 9.14], [2.32, 4.1, 8.28], [1.33, 6.78, 3.54], [7.25, 11.33, 5.83], [8.34, 9.06, 2.91], [11.22, 7.91, 10.94], [5.38, 2.16, 6.47], [11.15, 8.81, 8.76], [6.13, 4.0, 9.81], [2.59, 8.06, 0.04], [1.31, 6.19, 8.24], [0.73, 4.64, 4.41], [11.92, 9.73, 2.09], [3.99, 3.56, 0.85], [1.2, 10.07, 8.67], [0.17, 1.13, 3.17], [2.28, 0.05, 11.71], [11.3, 9.82, 5.37]]}}, "density": {"method": "It's an input.", "g_per_cm3": 2.41}, "pressure": {"method": "The static pressure at that density, in r²SCAN+rVV10 by our DFT code.", "known_error": "It was within 1.5 GPa of VASP's in 19 films. It depends on the quench, and isn't a prediction of a deposited film's stress.", "gpa": 3.4}, "thermal_conductivity": {"method": "Calculated by the harmonic theory of Allen and Feldman, in r²SCAN+rVV10 without spin, by our plane-wave PAW DFT code. That relaxed the cell's atoms again at its volume, to 0.003 eV/Å, and found its force constants by perturbation theory, at 500 eV and the k-point (¼, ¼, ¼). They were interpolated to 4×4×4 wavevectors. The long-ranged forces of the Born charges are left out in this cell, where the filled and empty levels at that k-point, which may be a defect's, lie within 0.5 eV, and the levels there are smeared by 0.05 eV. A mode's diffusivity sums its couplings to the others by the heat flux, and we gave that sum's delta function a Gaussian's standard deviation of 1.2 meV, which is four spacings of the lower half of the modes. The modes have Bose–Einstein statistics, and the structure is frozen at every temperature. Anharmonicity, the long free paths of sound waves, any electrons' heat and a film's interfaces are left out.", "known_error": "It failed its check, and can read far too low. For 17 films of silicon nitride, silicon and carbon at room temperature, it gave a median 0.7 of the measured value, and 0.4 to 1.0 for eight in ten. It told them apart no better than one constant does. Hydrogenated silicon came out at a third of the measured value, and a bulk diamond-like carbon at under a tenth. Three carbon films read 0.8 to 1.5 at room temperature, and 0.4 to 0.9 at 100 K.", "cautions": ["Some of these results are doubtful; see the notes after them."], "at_300_k_w_per_m_k": 0.635, "along_x_y_and_z_at_300_k_w_per_m_k": [0.655, 0.657, 0.594], "by_temperature_w_per_m_k": {"100 K": 0.37, "150 K": 0.49, "200 K": 0.561, "250 K": 0.606, "300 K": 0.635, "400 K": 0.669, "500 K": 0.686, "600 K": 0.697}, "notes_on_the_results": {"cautions": ["In this cell, halving or doubling the Gaussian changes the value at 100 K by 11%."]}}, "run_times": ["r²SCAN+rVV10 relaxation, perturbation theory and Allen–Feldman sums in our DFT code (118 atoms): 1,469 s on 16 vCPUs (AMD EPYC)."]}